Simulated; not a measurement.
{"formula": "V3Ir", "space_group": "Pm-3n", "property": "relaxed structure and ground state", "method": {"name": "revPBE+D3", "program": "dft", "in_general": "The crystal is relaxed with density functional theory in a plane-wave PAW code, using revPBE+D3, with spin. That is revPBE, a GGA functional, with the D3(BJ) correction for dispersion forces. DFT starts from a learned potential's guess (PET-MAD or PET-OMat) where that lies near the starting structure, and from the starting structure too where the guess goes far. A few collinear magnetic orders are tried wherever a moment survives, and the relaxation keeps the starting symmetry unless such an order lowers it. All this is at 0 K, for perfectly ordered crystals, without zero-point energy, spin–orbit coupling or a Hubbard U."}, "structure": {"cell": {"a": 4.698}, "sites": [["V", "6c", 0.25, 0, 0.5], ["Ir", "2a", 0, 0, 0]], "relaxed_in": "revPBE+D3", "starting_structure": "a measured one from the Crystallography Open Database", "before_relaxation": {"space_group": "Pm-3n", "cell": {"a": 4.786}, "sites": [["V", "6c", 0.25, 0, 0.5], ["Ir", "2a", 0, 0, 0]]}}, "values": {"volume_Å3_per_atom": 12.96, "density_g_per_cm3": 11.05, "formation_energy_eV_per_atom": -0.494, "band_gap_eV": 0.0, "magnetic_order": "none"}, "measured": ["Measured at an unlisted temperature: a = 4.786 Å (Giessen et al., Journal of the Less-Common Metals 13, 62, 1967; COD 1523683). The relaxed volume is 5.4% smaller."], "notes_on_the_results": {"notes": ["Relaxed V₃Ir: space group Pm-3n, 8 atoms in the primitive cell, 12.96 Å³ per atom, 11.05 g/cm³", "Neighbours: V has 10 V (2 at 2.35 and 8 at 2.88 Å) and 4 Ir at 2.63 Å. Ir has 12 V at 2.63 Å [icosahedron].", "Formation energy: −0.494 eV per atom, from bcc V (space group Im-3m) and fcc Ir (space group Fm-3m).", "Magnetism: no moments. No lower state came from starting with parallel or opposed spins.", "Band gap (revPBE+D3): none, so it is a metal. The density of states at the Fermi level, averaged over about 0.1 eV, is 0.59 per eV per atom."]}, "run_times": {"this_calculation": ["revPBE+D3 single point, 10 runs: from 2 s (8 atoms, 500 k-points, light settings) to 94 s (16 atoms, 250 k-points, spin-polarised, light settings) on 4 vCPUs, summing to 4.2 min.", "revPBE+D3 single point (16 atoms, 6×6×6 k-mesh, spin-polarised, light settings): 11 s on 16 vCPUs (AMD EPYC).", "revPBE+D3 relaxation (8 atoms, 500 k-points, 5 steps): 11 s on 4 vCPUs (AMD EPYC).", "revPBE+D3 single point with band energies, 2 runs (8 atoms, 500 k-points, bands at 85 k-points): 6 to 14 s each on 4 vCPUs.", "s-dftd3, D3 dispersion energies at several volumes (8 atoms): 2 s on 4 vCPUs (AMD EPYC).", "Together these used 22 vCPU-minutes."]}}